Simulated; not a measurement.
{"material": "amorphous Sn₇₂Al₂₈ oxide", "family": "amorphous oxide semiconductors", "design": {"base": "Sn", "second": "Al", "second_percent": 28, "third": null, "third_percent": 0, "fourth": null, "fourth_percent": 0}, "nominal_atomic_percent": {"Al": 9.79, "O": 65.03, "Sn": 25.17}, "method": "One cell of this glass, which learned potentials quenched from the melt and DFT then relaxed. One cell's values scatter about the glass's. Springs kept the hot anions from pairing. So fast a quench leaves more disorder than a real glass has, and the composition may really crystallise or unmix. VASP then calculated the cells in r²SCAN+rVV10 at one k-point, without spin. A cell counts as relaxed if no force is over 0.15 eV/Å. A learned potential proposes how the ions follow a strain or a field, and directions in which it slides are pinned. That can leave one cell's modulus a fifth too high. The moduli are Voigt's averages, an upper bound. Neighbours are counted within 1.32 times the cation's usual distance to its three nearest anions, and their means are over the cations. The mean bond length averages each kind of bond's median. The formation energy is from the elements' crystals and molecules, whose runs had their own cutoff and k-meshes, with no correction. The electrons' responses are plain r²SCAN's. ε∞ is from our DFT code, by perturbation theory on a 3×3×3 mesh, with the cells as VASP had relaxed them. The ions' part of κ is VASP's, with Born charges from a finite field at one k-point. The spectrum is VASP's, of independent electrons on a 3×3×3 mesh, with the empty bands raised by HSE06's shift. Tauc's line is fitted where α is 30,000 to 200,000 per cm, and no gap is given where it ends well below the cells' lowest transitions. The index is at 633 nm, from our DFT code's ε∞, with that spectrum's dispersion.", "check_against_measurements": {"summary": "Against measurements on dense films and bulk glasses of oxides and oxynitrides, this method's mean error, and its root-mean-square error in a change, were: density 1% low and 5% (45 cases); Young's modulus 18% low and 21% (29 cases); index 1% high and 3% (34 cases); dielectric constant κ 3% low and 37% (76 cases); Tauc gap 13% low and 23% (31 cases, and 1 with no value). Over amorphous materials of all sorts, they were 1% high and 2% for 50 bond lengths, and 1% high and 13% for 53 coordination numbers. No formation energy or thermal conductivity was compared. Those cases had ε∞ from VASP's finite field at one k-point, so the index and κ with our DFT code's ε∞ haven't been compared with measurements.", "properties": {"density": {"bar": "met", "least_change_taken_as_resolved": "12%"}, "Young's modulus": {"bar": "missed, with an error in a change of 21% (23% among films), against a bar of 11% and 64% for predicting no change", "least_change_taken_as_resolved": "26%"}, "refractive index": {"bar": "missed, with an error in a change of 4.1% among films, against a bar of 3.5% and 19% for predicting no change", "least_change_taken_as_resolved": "7%"}, "dielectric constant κ": {"bar": "missed, with an error in a change of 37% (45% among films), against a bar of 15% and 90% for predicting no change", "least_change_taken_as_resolved": "57%"}, "mean bond length": {"bar": "missed, with an error in a change of 2.7% among films, against a bar of 2% and 22% for predicting no change", "least_change_taken_as_resolved": "4%"}, "mean coordination number": {"bar": "missed, with an error in a change of 13% (15% among films), against a bar of 10% and 69% for predicting no change", "least_change_taken_as_resolved": "17%"}}}, "atoms_in_the_cell": {"Al": 10, "O": 67, "Sn": 26}, "density_g_per_cm3": 5.921, "youngs_modulus_gpa": 140.124, "mean_coordination": 5.556, "mean_bond_length_angstrom": 2.011, "formation_energy_ev_per_atom": -2.096, "static_dielectric_constant": 13.123, "refractive_index": 2.036, "tauc_gap_ev": 2.651, "bulk_modulus_gpa": 128.893, "shear_modulus_gpa": 53.125, "electronic_dielectric_constant": 3.975, "hse06_gap_between_levels_at_gamma_ev": 2.312, "failures": [], "structure_from_the_learned_potential": {"cubic_cell_side_angstrom": 10.75, "positions_angstrom": {"Al": [[7.71, 10.279, 10.307], [8.501, 3.267, 6.954], [0.502, 6.486, 2.739], [7.79, 5.963, 5.577], [5.334, 9.145, 1.017], [10.276, 1.168, 6.803], [3.207, 5.024, 1.793], [6.078, 1.379, 1.551], [4.425, 3.402, 10.205], [3.644, 8.006, 6.314]], "O": [[8.226, 4.805, 0.623], [7.976, 7.582, 6.424], [7.27, 2.595, 1.27], [4.304, 7.443, 1.413], [10.378, 8.318, 5.073], [0.132, 10.596, 3.105], [0.543, 7.426, 8.06], [5.811, 8.972, 2.721], [9.157, 2.793, 3.154], [2.972, 10.457, 9.455], [9.565, 0.342, 1.021], [0.801, 9.006, 0.268], [5.857, 8.182, 10.286], [5.689, 0.862, 8.259], [10.309, 6.146, 10.552], [5.033, 8.716, 7.397], [5.739, 1.025, 3.243], [8.474, 8.85, 0.364], [0.464, 1.974, 8.252], [8.733, 5.159, 4.277], [9.928, 2.894, 5.947], [10.665, 10.249, 8.723], [3.077, 6.272, 6.498], [9.106, 10.632, 6.203], [1.845, 3.697, 6.102], [3.602, 2.962, 4.145], [7.435, 4.742, 6.813], [3.832, 5.634, 3.356], [1.859, 6.212, 1.472], [1.256, 8.228, 2.859], [9.77, 7.275, 2.083], [6.145, 3.478, 9.449], [7.58, 9.739, 8.581], [7.079, 2.286, 6.026], [2.888, 10.703, 4.032], [4.837, 3.946, 6.05], [2.1, 8.099, 5.303], [3.854, 4.358, 8.649], [8.413, 9.403, 3.198], [1.011, 4.618, 9.149], [4.409, 4.959, 0.438], [0.987, 2.493, 3.707], [6.119, 3.857, 3.405], [3.002, 2.407, 9.746], [2.656, 9.288, 7.287], [0.871, 0.494, 5.767], [10.14, 2.851, 0.297], [8.221, 6.838, 9.185], [4.666, 0.783, 5.65], [0.99, 5.682, 4.399], [8.75, 1.689, 7.72], [3.666, 9.919, 1.238], [6.714, 9.978, 5.511], [10.027, 5.635, 6.609], [2.946, 1.635, 7.135], [5.602, 6.319, 8.46], [8.947, 4.007, 8.669], [6.249, 6.291, 4.886], [4.47, 8.273, 4.733], [6.303, 10.623, 0.609], [8.331, 1.154, 9.932], [1.184, 1.075, 0.732], [2.806, 7.644, 9.943], [4.641, 2.079, 0.782], [6.974, 6.341, 2.057], [10.573, 4.835, 2.338], [2.222, 3.676, 1.292]], "Sn": [[9.986, 5.798, 8.614], [0.626, 4.525, 0.457], [10.576, 1.662, 2.234], [3.248, 4.816, 5.128], [1.199, 9.632, 4.474], [5.66, 4.462, 7.734], [3.079, 0.896, 0.309], [2.093, 3.213, 8.124], [5.577, 2.51, 4.718], [4.522, 6.674, 10.133], [6.805, 7.968, 8.148], [10.452, 1.06, 9.932], [5.458, 7.024, 3.29], [8.039, 3.126, 10.242], [10.447, 3.969, 4.338], [5.046, 10.125, 4.238], [2.399, 1.683, 5.13], [8.433, 6.826, 0.553], [1.465, 9.019, 8.984], [9.896, 9.278, 1.848], [7.279, 0.487, 7.081], [8.514, 9.113, 5.097], [2.392, 8.235, 1.188], [7.801, 4.292, 2.554], [4.038, 10.746, 7.692], [0.747, 6.906, 6.095]]}}, "structure_relaxed_by_dft": {"cubic_cell_side_angstrom": 10.749, "positions_angstrom": {"Al": [[7.707, 10.274, 10.314], [8.497, 3.273, 6.96], [0.509, 6.484, 2.738], [7.793, 5.966, 5.573], [5.333, 9.145, 1.023], [10.274, 1.18, 6.798], [3.203, 5.012, 1.789], [6.082, 1.382, 1.551], [4.434, 3.395, 10.196], [3.647, 8.004, 6.322]], "O": [[8.242, 4.804, 0.624], [7.974, 7.58, 6.422], [7.268, 2.602, 1.269], [4.304, 7.447, 1.417], [10.38, 8.325, 5.087], [0.135, 10.587, 3.111], [0.543, 7.426, 8.057], [5.821, 8.969, 2.724], [9.157, 2.781, 3.151], [2.965, 10.46, 9.453], [9.556, 0.337, 1.028], [0.805, 9.005, 0.268], [5.861, 8.185, 10.291], [5.678, 0.865, 8.274], [10.307, 6.156, 10.55], [5.024, 8.706, 7.406], [5.744, 1.024, 3.241], [8.473, 8.846, 0.365], [0.47, 1.963, 8.251], [8.729, 5.161, 4.27], [9.92, 2.9, 5.943], [10.652, 10.234, 8.733], [3.091, 6.266, 6.504], [9.106, 10.643, 6.201], [1.836, 3.709, 6.096], [3.603, 2.959, 4.138], [7.437, 4.749, 6.809], [3.83, 5.626, 3.349], [1.862, 6.21, 1.465], [1.267, 8.222, 2.861], [9.775, 7.272, 2.083], [6.153, 3.481, 9.443], [7.576, 9.74, 8.587], [7.069, 2.291, 6.048], [2.896, 10.701, 4.029], [4.841, 3.957, 6.036], [2.108, 8.089, 5.3], [3.858, 4.342, 8.64], [8.414, 9.402, 3.204], [1.005, 4.616, 9.141], [4.4, 4.956, 0.429], [0.988, 2.492, 3.703], [6.123, 3.849, 3.409], [3.003, 2.404, 9.744], [2.645, 9.293, 7.277], [0.866, 0.496, 5.762], [10.132, 2.851, 0.289], [8.21, 6.835, 9.185], [4.677, 0.773, 5.655], [0.984, 5.685, 4.395], [8.753, 1.696, 7.726], [3.664, 9.919, 1.234], [6.717, 9.972, 5.52], [10.018, 5.643, 6.605], [2.951, 1.649, 7.119], [5.6, 6.316, 8.457], [8.945, 4.018, 8.665], [6.245, 6.292, 4.886], [4.476, 8.271, 4.74], [6.304, 10.619, 0.619], [8.319, 1.148, 9.937], [1.178, 1.073, 0.732], [2.811, 7.639, 9.933], [4.65, 2.077, 0.773], [6.965, 6.338, 2.053], [10.582, 4.832, 2.336], [2.214, 3.666, 1.292]], "Sn": [[9.982, 5.808, 8.612], [0.619, 4.522, 0.45], [10.576, 1.649, 2.236], [3.247, 4.818, 5.127], [1.208, 9.629, 4.479], [5.659, 4.461, 7.726], [3.074, 0.902, 0.311], [2.09, 3.214, 8.121], [5.575, 2.503, 4.721], [4.531, 6.678, 10.131], [6.807, 7.968, 8.141], [10.437, 1.056, 9.923], [5.45, 7.023, 3.29], [8.046, 3.124, 10.239], [10.444, 3.969, 4.334], [5.057, 10.12, 4.242], [2.39, 1.687, 5.118], [8.427, 6.825, 0.554], [1.463, 9.016, 8.981], [9.892, 9.275, 1.852], [7.275, 0.491, 7.096], [8.518, 9.12, 5.104], [2.392, 8.233, 1.186], [7.8, 4.287, 2.55], [4.027, 0.003, 7.687], [0.746, 6.907, 6.094]]}}, "run_times": ["r²SCAN response to a field in our DFT code, 4 runs (100 to 103 atoms): 25 to 29 s each on one H100."]}